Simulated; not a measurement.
{"formula": "La2Zn2O5", "space_group": "Pnma", "property": "orbital make-up of the electronic states", "method": {"name": "r²SCAN, with Löwdin's projections of the states", "program": "our DFT code", "known_error": "In our tests on 61 crystals, our DFT code and VASP agreed within 0.05 eV on a centre and 1 point on a share nine times in ten, but another choice of orbitals often changes a share by 10 to 60% of itself, and typically moves a centre by 0.1 eV, or by 0.3 for an early metal's d and 0.7 for a metal's p."}, "notes": ["Our DFT code projects the states on free atoms' orbitals, made orthogonal by Löwdin's method, and our own script averages over energy, so counts and shares are approximate.", "A shell's centre is the mean energy of the middle 80% of its filled states, over all its element's atoms, and its marks are the means around their 10% and 90% points. Its count includes its share of the bonds, so a formally empty shell has one too.", "What a shell has below the lowest energy that is counted, as in the 2s bands of N, O and F, is left out, so its count can be short.", "In our tests against measurement (in arXiv:1505.05245 and arXiv:2007.11150), r²SCAN put the d states of Zn and Cd 1.6 to 3.2 eV too high.", "Energies are from the valence-band top, and states are counted down to −12 eV, or −17 for Zn 3d. A shell may have gaps between its marks, so its centre is a mean and needn't be a level. Weight in a distant band can pull a mark far out, and the centre too.", "The shares of the highest filled and the lowest empty state are means over any states that are degenerate with them. Those within 0.3 eV can differ, since a flatter band nearby can outweigh that state.", "The d shell of La is wide enough to take in part of the neighbours' states, so its weight in the filled states can be too high.", "The f shell of La is empty in the free atom, so its count is mixed in from other states, and its weight in the filled states depends much on the projection.", "r²SCAN puts the empty f levels of La too low, so their share of the lowest empty states can be too high.", "The remaining notes are on the crystal's structure and ground state.", "The gap of an oxide of Zn, Cd, In or tetravalent Sn in r²SCAN is often half the real one."], "caution": "Some of these results are doubtful; see the notes after them.", "values": {"filled_shells": {"La 5d": {"electrons_per_atom": 1.2, "centre_eV": -3.77, "lower_mark_eV": -6.1, "upper_mark_eV": -2.2}, "La 4f": {"electrons_per_atom": 0.2, "centre_eV": -2.75, "lower_mark_eV": -5.0, "upper_mark_eV": -1.7}, "Zn 3d": {"electrons_per_atom": 9.9, "centre_eV": -5.72, "lower_mark_eV": -6.5, "upper_mark_eV": -3.3}, "O 2p": {"electrons_per_atom": 5.0, "centre_eV": -3.18, "lower_mark_eV": -6.0, "upper_mark_eV": -1.7}}, "shares_within_0.3_eV_of_the_valence_band_top_percent": {"O 2p": 72, "Zn 3d": 24, "La 5d": 1, "La 4f": 1, "the rest": 2}, "shares_within_0.3_eV_of_the_conduction_band_bottom_percent": {"O 2p": 11, "La 4f": 6, "La 5d": 2, "Zn 3d": 1, "the rest": 81}, "shares_of_the_highest_filled_state_percent": {"O 2p": 73, "Zn 3d": 24, "La 5d": 1, "La 4f": 1, "the rest": 1}, "shares_of_the_lowest_empty_state_percent": {"O 2p": 8, "La 4f": 4, "La 5d": 2, "Zn 3d": 1, "the rest": 85}}, "structure": {"cell": {"a": 5.545, "b": 15.868, "c": 5.682}, "sites": [["La", "8d", 0.0288, 0.1133, 0.4882], ["Zn", "4a", 0, 0, 0], ["Zn", "4c", 0.0439, 0.25, 0.9487], ["O", "4c", 0.399, 0.25, 0.8775], ["O", "8d", 0.0353, 0.6415, 0.9189], ["O", "8d", 0.2143, 0.5174, 0.2878]], "relaxed_in": "r²SCAN", "starting_structure": "a calculated one from the Alexandria database"}, "ground_state": {"method": "r²SCAN", "program": "our DFT code", "energy_above_hull_meV_per_atom": 52, "magnetic_order": "none"}, "notes_on_the_results": {"notes": ["The rest of the states lies in shells that aren't named, such as most elements' outer s, or in no orbital, as between the atoms. At the conduction-band bottom it is so large that the named shells are a poor description. Most metals' empty p shells aren't projected on, so their neighbours' counts and shares take in part of that weight."]}, "run_times": {"this_property": ["Our DFT code, r²SCAN single point with density of states (36 atoms, 75 k-points, 400-point k-mesh for the density of states): 88 s on 16 vCPUs (AMD EPYC)."]}}